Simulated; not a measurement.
{"formula": "NiTiO3", "space_group": "R-3", "property": "the electronic and static permittivities, Born charges and optical vibrations at Γ", "method": {"name": "the dielectric response, starting from the crystal as relaxed in PBE+U (U = 6.2 eV on Ni)", "program": "our DFT code", "run_in": "PBE+U", "as_run": ["Our DFT code calculated the response to a field and the vibrations at Γ by perturbation theory in PBE+U, for the relaxed crystal, in its magnetic order."], "by_quantity": ["birefringence: PBE+U, of the electrons alone, at long wavelengths; in size", "refractive index: PBE+U, of the electrons alone, at long wavelengths"], "in_general": "Perturbation theory gives the electronic permittivity and, except in most magnets, the Born charges. Where it can't take the ground state's functional, another stands in. Harmonic vibrations give the ions' part. Against measurements, r²SCAN's electronic permittivity was typically 5% off (HSE06's 2%), at worst 31% high or 66% low, and the top frequency 3%. Across 120 crystals, r²SCAN's static permittivity was typically 4% off below 20, and 21% above. Our DFT code gives the electrons' response and force constants. A repeat uses VASP. Our own scripts take slopes where runs give only forces or Berry phases, impose symmetry and sum rules, find the modes, and apply Gonze and Lee's formulas."}, "notes": ["Our DFT code calculated the response to a field and the vibrations at Γ by perturbation theory in PBE+U, for the relaxed crystal, in its magnetic order."], "structure": {"cell": {"a": 5.087, "c": 14.028}, "sites": [["Ni", "6c", 0, 0, 0.1495], ["Ti", "6c", 0, 0, 0.3568], ["O", "18f", 0.0186, 0.702, 0.2539]], "relaxed_in": "PBE+U (U = 6.2 eV on Ni)", "starting_structure": "a measured one from the Crystallography Open Database"}, "values": {"electronic_permittivity": 5.74, "static_permittivity": 20.9, "refractive_index": 2.396, "birefringence": 0.214, "lowest_optical_vibration_at_Γ_in_cm⁻¹": 177, "highest_vibration_at_Γ_without_the_longitudinal_shift_in_cm⁻¹": 686, "highest_vibration_at_Γ_with_the_longitudinal_shift_in_cm⁻¹": 745}, "notes_on_the_results": {"notes": ["Electronic permittivity ε∞, with the ions held: 6.08 in the plane of a and b and 5.07 along c, with a mean of 5.74. Well below the gap and above the vibrations, the mean gives a refractive index of 2.396, and the birefringence is 0.214, with the lower index for a field along c.", "Born charges in e, as means over directions: Ni +2.45, Ti +5.01 (principal values +3.51, +5.76 and +5.76), O −2.49 (principal values −3.82, −2.34 and −1.30).", "Static permittivity, with the ions free and the cell held: 24.1 in the plane of a and b and 14.5 along c, with a mean of 20.9. Of the 15.2 that the ions add to the mean, 7.74 comes from the vibration at 276 cm⁻¹ (kinetic energy 79% O and 14% Ni), 2.38 from that at 513 cm⁻¹ (86% O and 14% Ti) and 2.05 from that at 263 cm⁻¹ (54% Ni and 43% O). The lowest vibration that adds 0.1 or more is at 218 cm⁻¹ (47% Ni, 42% Ti and 10% O), and adds 0.36. The polar vibrations' mean frequency, weighted by what each adds and taken over inverse squares, is 306 cm⁻¹.", "Optical vibrations at Γ, without the longitudinal shift, run from 177 to 686 cm⁻¹, and number 27. The lowest one's kinetic energy is 82% Ni and 17% Ti, and the highest one's 98% O. With the field that a long polar wave brings, the highest frequency in any direction is 745 cm⁻¹, and that vibration's kinetic energy is 70% O and 28% Ti."]}, "run_times": {"this_calculation": ["Our DFT code, PBE+U DFPT Γ-point phonons, permittivity and Born charges with their ground state (10 atoms, 98 k-points, 128-point k-mesh for the field's response in a reduced basis, spin-polarised): 2.6 min on 16 vCPUs (Intel Xeon)."]}}